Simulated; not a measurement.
{"formula": "BaCO3", "space_group": "Pnma", "property": "surface energy and band edges", "of": {"face": "(0 0 1)", "termination": "Ba, with O at 0.15 Å beneath it as cut"}, "method": {"name": "r²SCAN on a slab, with HSE06 for the band edges that are marked so", "program": "dft", "known_error": "In our tests on ten faces, ionisation energies were on average 0.4 eV off in HSE06 and 0.8 in r²SCAN, and up to 1.1 and 1.7 too low (MgO), and seven faces' affinities 0.3 and 0.4 eV off on average, and up to 0.9 and 1.2; the surface energy is untested."}, "notes": ["The band edges are the crystal's own, and leave out the face's states in the gap.", "The cut breaks 17.6 Ba–O (2.74 to 2.84 Å) bonds per nm², for the two new faces together.", "The slab is bare and stoichiometric. A learned potential (PET-OMat) chose its cut and starting positions, from which r²SCAN relaxed it, with its middle held. A reconstruction may have been missed.", "The remaining notes are on the crystal's structure and ground state.", "The gap in r²SCAN is typically 20 to 30% too narrow, by our tests."], "values": {"surface_energy_J_per_m2": 0.57, "ionisation_energy_eV": 4.62, "electron_affinity_eV": -0.38, "ionisation_energy_hse06_eV": 5.49, "electron_affinity_hse06_eV": -0.78, "filled_surface_states_above_valence_top_eV": 0.23, "tensile_surface_stress_averaged_over_directions_N_per_m": 0.3, "outer_atoms_move_out_from_slab_middle_A": {"Ba": -0.21}}, "structure": {"cell": {"a": 6.396, "b": 5.332, "c": 8.948}, "sites": [["Ba", "4c", 0.2458, 0.25, 0.0838], ["C", "4c", 0.0823, 0.25, 0.7441], ["O", "4c", 0.0892, 0.25, 0.6001], ["O", "8d", 0.0825, 0.0406, 0.8163]], "relaxed_in": "r²SCAN", "starting_structure": "a measured one from the Crystallography Open Database", "slab": {"atoms": 60, "thickness_A": 26.8, "surface_cell": {"a": 5.33, "b": 6.4, "gamma": 90.0}}}, "ground_state": {"method": "r²SCAN", "program": "dft", "energy_above_hull_meV_per_atom": 0, "magnetic_order": "none"}, "notes_on_the_results": {"notes": ["The slab's lowest empty level lies 0.6 eV below the crystal's conduction band. It isn't counted as a state of the face, since it is bound by under 0.7 eV, if at all, and so probably spreads into the vacuum."]}, "run_times": {"this_property": ["The learned potential PET-OMat, first guess at the structure, which DFT may not use (20 atoms): 8 s on 4 vCPUs (Intel Xeon).", "The learned potential PET-OMat, screening and relaxations of candidate slabs, 3 runs (at most 128 atoms): from 88 s (1 face) to 7.3 min (14 faces) on 16 vCPUs, summing to 11 min.", "r²SCAN relaxation in a fixed cell, 6 runs (cell with vacuum): from 18 s (40 atoms, 8 k-points, 6 steps) to 35 s (60 atoms, 12 k-points, 6 steps) on 16 vCPUs (AMD EPYC), summing to 2.6 min.", "r²SCAN single point, 6 runs (cell with vacuum): from 14 s (40 atoms, 16 k-points) to 25 s (60 atoms, 16 k-points) on 16 vCPUs (AMD EPYC), summing to 1.9 min.", "r²SCAN single point, 6 runs: from 13 s (20 atoms, 48 k-points) to 31 s (40 atoms, 6 k-points, cell with vacuum) on 4 vCPUs (AMD EPYC), summing to 2.1 min.", "r²SCAN single point with band energies, 3 runs (60 atoms, cell with vacuum): from 41 s (8 k-points, bands at 18 k-points) to 51 s (12 k-points, bands at 22 k-points) on 16 vCPUs (AMD EPYC), summing to 2.3 min.", "r²SCAN single point with band energies, 2 runs (20 atoms, 24 k-points, bands at 1 k-point): 9 to 10 s each on 4 vCPUs (AMD EPYC).", "HSE06 single point (20 atoms, 24 k-points): 11 s on 16 vCPUs (AMD EPYC).", "HSE06 single point, 3 runs (40 atoms, 6 k-points, cell with vacuum): 3.6 to 7.9 min each on 16 vCPUs (AMD EPYC), summing to 17 min.", "Together these used 9.5 vCPU-hours.", "These runs were for 3 cuts of its faces together."]}}